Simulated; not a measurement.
{"fragment": "CH2CCHCCH", "formula": "C5H4", "face": "θ-CuAl₂(001)", "about": "Part of a network of reactions for the thermal atomic layer deposition of CuAl2 on itself. The slab was cut from the crystal at rev-vdW-DF2's lattice (a = 6.044, c = 4.870 Å), and is 7.1 Å thick, with its lowest 55% of atoms held and Al outermost. In rev-vdW-DF2 it had the lowest surface energy of 29 endings of 9 low-index faces that aren't polar, each in its smallest cell, at chemical potentials midway between those of the film's equilibria with its two neighbouring solids. In rev-vdW-DF2's tests of this slab with Cl, CO and an adatom, a finer k-mesh than the energies' moved an energy of adsorption by up to 0.07 eV (5.8%), a wider cell (where the site was the same) by 0.02 eV (1.8%), and more held layers by 0.10 eV (8.0%), where the percentages are of those energies' mean size. The film is taken to be this form of the crystal, though it may grow in another, or be amorphous.", "method": "Plane-wave PAW DFT. rev-vdW-DF2 made the structures and vibrations, from starts that learned potentials proposed, and r²SCAN+rVV10, optB88-vdW and RPBE are single points on those structures. optB88-vdW is close kin to rev-vdW-DF2, so their agreement shows little, and RPBE has no dispersion, so it binds large fragments too weakly. A star marks what is adsorbed. Each fragment is alone in its cell on a clean face, where a film that grows is crowded and rough. Energies are electronic, with no zero-point energy unless they say so. The slab is Al64Cu24, with its lowest 48 atoms held, in a cell of 1.46 nm² by 22.5 Å, with a dipole correction. Its k-mesh is 3×3 for structures and 3×3 for energies, which are extrapolated from a Gaussian smearing of 0.2 eV. Each energy had a search for lower electronic states. rev-vdW-DF2's also tested for a magnet, and the other methods have spin only where it found one. Free molecules and solids were relaxed in rev-vdW-DF2 too, in cells and meshes of their own, and each method has one cutoff for them and the slab. Atoms count as bonded within 1.22 times the sum of their covalent radii plus 0.1 Å, and hollows of different stacking aren't told apart. Wavenumbers are with the slab held still, so by the reduced mass the stretch of a bond to one of its atoms is too low, by up to about half where that atom is much the lighter.", "search": "The learned potential PET-MAD relaxed 112 starts, which were made by docking it at random sites. It then tried 96 changes to the lowest. Another learned potential relaxed 144 more starts. DFT relaxed 5 of the proposed structures.", "known_errors": ["Against 9 binding energies of H, O and small molecules on Ru, Rh and Ir, derived from measurements, the mean absolute error was 0.33 eV (29% of the mean size) in rev-vdW-DF2, 0.49 (43%) in r²SCAN+rVV10, 0.33 (29%) in optB88-vdW and 0.29 (25%) in RPBE. In rev-vdW-DF2, all of them were too strong. RPBE's error is mostly that of NH₃ and two alkanes, which it binds too weakly or not at all. In rev-vdW-DF2, 7 differences between them of over 0.2 eV (0.61 on average) were 25% off, and 100% had the right sign. So rev-vdW-DF2 missed our pass mark (0.2 eV and 25%, with differences under 50% off and 85% right in sign). Trends between faces are barely tested. No measured case had a halogen, a precursor or a large ligand, or was on Mo or a compound.", "A random 75 early fragments were searched again, about three times as hard and from another seed. In rev-vdW-DF2 that found a state over 0.1 eV lower (3% of a mean formation energy) in 6 of them, by at most 0.8 eV. The larger ones among them had had about 50 to 65 starts on PET-MAD, where later ones have 112."], "first_starts_that_became_something_else_on_PET-MAD": {"cyclo[C(CH2)CHCCH]*": 1}, "adsorption_energy_eV": {"reaction": "CH2CCHCCH(g) → CH2CCHCCH*", "rev-vdW-DF2": -3.44, "r²SCAN+rVV10": -3.66, "optB88-vdW": -3.5, "RPBE": -2.43, "range": "1.23 eV, 38% of their mean size (0.22 eV without RPBE)", "signs": "agree"}, "formation_energy_eV": {"reaction": "5 CH4(g) → CH2CCHCCH* + 8 H2(g)", "rev-vdW-DF2": 5.93, "r²SCAN+rVV10": 6.67, "optB88-vdW": 5.73, "RPBE": 7.22, "range": "1.49 eV, 23% of their mean size (0.94 eV without RPBE)", "signs": "agree"}, "desorption": {"about": "Whole, by detailed balance with an ideal gas, assuming that every collision sticks with no barrier, on 15 sites a nm². It may react sooner. The adsorbate's atoms vibrate harmonically on a rigid slab, with imaginary modes and those under 50 cm⁻¹ raised to that, which understates the entropy of what is loosely bound.", "°C": [200, 300, 400], "rev-vdW-DF2_zero_point_change_on_adsorbing_eV": 0.06, "free_energy_of_adsorption_at_10_Pa_eV": {"rev-vdW-DF2": [-1.87, -1.55, -1.22], "r²SCAN+rVV10": [-2.1, -1.77, -1.45], "optB88-vdW": [-1.94, -1.62, -1.29], "RPBE": [-0.86, -0.54, -0.21]}, "log10_rate_constant_per_s": {"rev-vdW-DF2": [-15.9, -9.6, -5.2], "r²SCAN+rVV10": [-18.3, -11.6, -6.9], "optB88-vdW": [-16.7, -10.2, -5.7], "RPBE": [-5.2, -0.8, 2.3], "range": [13.1, 10.8, 9.2], "range_without_RPBE": [2.4, 2.0, 1.7]}}, "in_rev-vdW-DF2": {"bonded": "C to 2 Al (×2); C to 1 Al (×2)", "bonds_to_the_slab_Å": {"C1–Al(s)": [2.0, 2.11], "C3–Al(s)": [2.01, 2.44], "C6–Al(s)": [2.08], "C7–Al(s)": [2.18]}, "own_bonds_Å": {"C1–H2": 1.11, "C1–C3": 1.44, "C3–C4": 1.41, "C4–H5": 1.11, "C4–C6": 1.41, "C6–C7": 1.43, "C7–H8": 1.1, "C7–H9": 1.1}, "bader_charge_e": -2.98, "bader_charges_e": {"C1": -1.18, "H2": 0.01, "C3": -0.68, "C4": -0.06, "H5": -0.01, "C6": -0.61, "C7": -0.49, "H8": 0.01, "H9": 0.01}, "work_function_eV": {"clean": 4.06, "with_it": 4.13}, "largest_move_of_a_slab_atom_Å": 0.68, "wavenumbers_cm-1": "145 192 228 296 332 350 413 452 492 565 598 685 756 824 860 971 1080 1098 1149 1227 1300 1371 1410 2891 2895 2944 3031", "poses_and_their_eV_above_it_on_the_structures_mesh": [["C to 2 Al (×2); C to 1 Al (×2)", 0.0], ["C to 2 Al (×2); C to 2 Al and 1 Cu; C to 1 Al (×2)", 0.01], ["C to 1 Al and 1 Cu; C to 2 Al and 1 Cu; C to 1 Al (×2); C to 2 Al", 0.05], ["C to 1 Al (×4); C to 2 Al", 0.17], ["C to 2 Al (×2); C to 2 Al and 1 Cu; C to 1 Al (×2)", 0.2]], "structure_Å": "C1 0.00 0.00 1.49; H2 0.37 0.71 2.26; C3 -1.35 -0.49 1.61; C4 -2.33 0.12 2.42; H5 -1.99 0.86 3.17; C6 -3.70 0.15 2.08; C7 -4.43 1.33 2.44; H8 -3.97 2.01 3.17; H9 -5.52 1.29 2.50; Al(s) 1.26 -0.92 0.24; Al(s) -0.79 1.17 -0.09; Al(s) -1.88 -1.76 0.16; Al(s) -4.61 -0.83 0.48; Al(s) -4.09 2.13 0.44"}, "run_times": ["a search for a fragment's poses with the learned potential PET-MAD (97 atoms): 506 s on 16 vCPUs (AMD EPYC).", "relaxations with a learned potential, and not DFT (97 atoms): 24 s on one shared H100.", "rev-vdW-DF2 relaxation of a slab, 6 runs (88 to 97 atoms): 45 to 156 s each on 16 vCPUs (AMD EPYC).", "rev-vdW-DF2 single point on a slab, with a search for lower electronic states, 4 runs (88 to 97 atoms): 23 to 251 s each on 16 vCPUs (AMD EPYC).", "r²SCAN+rVV10 single point on a slab, with a search for lower electronic states, 2 runs (88 to 97 atoms): 96 to 100 s each on 16 vCPUs (AMD EPYC).", "optB88-vdW single point on a slab, with a search for lower electronic states, 2 runs (88 to 97 atoms): 29 to 40 s each on 16 vCPUs (AMD EPYC).", "RPBE single point on a slab, with a search for lower electronic states, 2 runs (88 to 97 atoms): 28 to 32 s each on 16 vCPUs (AMD EPYC).", "rev-vdW-DF2 force constants of an adsorbate by finite differences in the DFT code, 2 runs (97 atoms): 517 to 788 s each on 16 vCPUs (AMD EPYC)."]}